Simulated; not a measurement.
{"formula": "GaCrTeO6", "space_group": "P4_2nm", "property": "lattice thermal conductivity", "of": {"temperature_K": 300}, "method": {"name": "the phonons' Boltzmann equation with three-phonon, four-phonon and isotope scattering but none by spins, and wave-like tunnelling between branches, on forces from r²SCAN+U", "program": "The DFT code, phono3py 4.13 and FourPhonon 1.3, with our own scripts for the force constants", "known_error": "In our test of r²SCAN near 300 K on 44 crystals that are bonded in three dimensions, it lay typically 13% above single crystals' measured values and 50% above polycrystals', and one in ten was off by a factor of 2. None of those was a metal or a magnet, or held hydrogen."}, "notes": ["The conductivity is a mean over directions, for the perfect lattice as it is at 0 K, whether or not that survives to this temperature.", "The force constants were fitted to the forces in 40 randomly displaced supercells, with Born charges found by perturbation theory with PBEsol+U, on the crystal as relaxed in that, with a U of 2.8 eV on Cr.", "The strongest bonds set the cubic forces' share, which says little of a loosely held atom.", "The carriers' medians are weighted by the heat that each mode carries, and that of the free path needn't be the product of the other two. These medians follow whichever modes still carry the heat, so more scattering can raise them.", "Branches are counted from the lowest at each wavevector.", "The phonons' mesh has 405 wavevectors, and a listed mode's share of the heat is that of all its equivalent wavevectors together. The modes nearest Γ also stand for the longer waves that the mesh misses, so their shares, and those of the lowest frequencies, depend on the mesh.", "Tunnelling between branches is in the conductivity, and is left out of the shares of the heat and of the medians.", "The grains' walls are taken to scatter every phonon. The values by axis within one grain include tunnelling.", "The crystal is taken as perfectly ordered, and any mixing of its elements on one kind of site, as in a solid solution, would usually lower the conductivity, and greatly if their masses differ widely.", "The heat capacity and the diffusivity too are the vibrations' alone.", "Wavevectors q are in the reciprocal axes of the conventional cell.", "The values leave out spin–orbit coupling.", "The remaining notes are on the crystal's structure and ground state.", "In our tests on oxides, the gap in r²SCAN with a U missed measured ones by 0.5 eV on average, and was about as often too wide as too narrow.", "r²SCAN+U can choose the wrong magnetic order, or give one to a crystal that really has none."], "values": {"conductivity_W_per_m_K": 27, "conductivity_by_axis_W_per_m_K": {"a": 26, "b": 26, "c": 29}, "isotopically_pure_conductivity_W_per_m_K": 28, "conductivity_in_100_nm_grains_W_per_m_K": 13, "conductivity_by_axis_within_one_100_nm_grain_W_per_m_K": {"a": 14, "b": 14, "c": 13}, "frequency_below_which_heat_is_carried_in_100_nm_grains_cm-1": {"50%": 126, "90%": 256}, "percent_of_heat_by_the_lowest_three_branches_in_100_nm_grains": 59, "lattice_thermal_diffusivity_mm2_per_s": 9.6, "isochoric_heat_capacity_MJ_per_m3_K": 2.82, "heat_carriers": {"median_free_path_nm": 99, "median_speed_km_per_s": 4.2, "median_lifetime_ps": 19, "percent_of_heat_capacity_that_carries_half_the_heat": 1.0}, "frequency_below_which_heat_is_carried_cm-1": {"50%": 92, "90%": 187}, "percent_of_heat_by_frequency_cm-1": {"0 to 50": 18, "50 to 100": 37, "100 to 150": 28, "150 to 200": 8, "200 to 250": 3, "250 to 300": 2, "over 300": 3}, "percent_of_heat_by_branch": {"1": 34, "2": 19, "3": 22, "4": 5, "5": 7, "6": 2, "7 to 54": 11}, "modes_that_carry_the_most_heat": [{"branch": 3, "at": "q = (1/9, 0, 1/5)", "equivalent_wavevectors": 8, "frequency_cm-1": 86, "speed_km_per_s": 7.8, "lifetime_ps": 32, "percent_of_heat": 5.0}, {"branch": 3, "at": "q = (0, 0, 1/5)", "equivalent_wavevectors": 2, "frequency_cm-1": 64, "speed_km_per_s": 8.6, "lifetime_ps": 86, "percent_of_heat": 4.3}, {"branch": 1, "at": "q = (1/9, 0, 0)", "equivalent_wavevectors": 4, "frequency_cm-1": 36, "speed_km_per_s": 4.4, "lifetime_ps": 140, "percent_of_heat": 4.3}, {"branch": 3, "at": "q = (1/9, 0, 0)", "equivalent_wavevectors": 4, "frequency_cm-1": 55, "speed_km_per_s": 6.7, "lifetime_ps": 54, "percent_of_heat": 3.8}, {"branch": 1, "at": "q = (1/9, 0, 1/5)", "equivalent_wavevectors": 8, "frequency_cm-1": 46, "speed_km_per_s": 4.2, "lifetime_ps": 68, "percent_of_heat": 3.0}, {"branch": 1, "at": "q = (1/9, 1/9, 1/5)", "equivalent_wavevectors": 8, "frequency_cm-1": 47, "speed_km_per_s": 3.7, "lifetime_ps": 82, "percent_of_heat": 2.7}, {"branch": 2, "at": "q = (0, 0, 1/5)", "equivalent_wavevectors": 2, "frequency_cm-1": 33, "speed_km_per_s": 4.4, "lifetime_ps": 170, "percent_of_heat": 2.2}, {"branch": 1, "at": "q = (0, 0, 1/5)", "equivalent_wavevectors": 2, "frequency_cm-1": 33, "speed_km_per_s": 4.4, "lifetime_ps": 170, "percent_of_heat": 2.2}], "heat_capacity_weighted_anharmonic_linewidth_percent_of_frequency": 0.77, "cubic_forces_at_classical_thermal_displacements_percent_of_harmonic": 12, "four_phonon_percent_of_heat_carrying_phonons_scattering": 3, "tunnelling_percent_of_conductivity": 1}, "structure": {"cell": {"a": 4.556, "c": 9.022}, "sites": [["Ga", "2a", 0, 0, 0], ["Cr", "2a", 0, 0, 0.331], ["Te", "2a", 0, 0, 0.6658], ["O", "4c", 0.1925, 0.1925, 0.829], ["O", "4c", 0.1932, 0.1932, 0.5026], ["O", "4c", 0.1992, 0.1992, 0.1644]], "relaxed_in": "r²SCAN+U (U = 1 eV on Cr)", "starting_structure": "a calculated one from the Alexandria database"}, "ground_state": {"method": "r²SCAN+U", "program": "dft", "energy_above_hull_meV_per_atom": 0, "magnetic_order": "antiferromagnetic"}, "notes_on_the_results": {"notes": ["The forces are those of the antiferromagnetic state that was calculated, at 0 K. Its spins then have less symmetry than the crystal, so the fit averages the force constants over their domains, and misses the harmonic forces by 0.9%. Heat that the spins carry is left out, and so is their scattering of phonons. That scattering would lower the lattice's part, above all where the spins are disordered. In our test at 300 K, MnF₂, MnO and MnTe, and NiO and Fe₂O₃ with a U, came out at 0.7 to 1.4 times their measured conductivities, but Cr₂O₃ at 3.4 times.", "The conductivity would be 3% higher without four-phonon scattering, and 1% higher in the relaxation-time approximation.", "Our own correction for the longest sound waves, which phono3py's mesh samples poorly, gives 15% of the conductivity.", "By the fitted force constants, the lowest optical mode at Γ is 128 cm⁻¹, moving the atoms mostly perpendicular to c, with 53% of its kinetic energy on Te, 34% on Ga and 11% on O; and the lowest mode of the waves that double the cell, at Z, is 76 cm⁻¹, moving the atoms mostly perpendicular to c, with 41% of its kinetic energy on Te, 23% on O, 23% on Ga and 13% on Cr. A mode can be low because its atoms are heavy, so these shares needn't show which atom is held most loosely.", "A separate calculation of its harmonic spectrum, by frozen waves, found no imaginary mode at its own wavevectors."]}, "run_times": {"this_property": ["Drawing of randomly displaced supercells: 3 s on 4 vCPUs (AMD EPYC).", "r²SCAN+U single point, 44 runs (spin-polarised): from 18 s (108 atoms, 4 k-points) to 2.5 min (180 atoms, 2×2×2 k-mesh) on 16 vCPUs (AMD EPYC), summing to 39 min.", "PBEsol+U single point (36 atoms, 24 k-points, spin-polarised): 30 s on 4 vCPUs (AMD EPYC).", "PBEsol+U single point (36 atoms, 96 k-points, spin-polarised): 26 s on 16 vCPUs (AMD EPYC).", "PBEsol+U relaxation (36 atoms, 24 k-points, spin-polarised, 6 steps): 24 s on 16 vCPUs (AMD EPYC).", "PBEsol+U single point with band energies, 2 runs (36 atoms, 96 k-points, spin-polarised): 40 s (bands at 20 k-points) and 64 s (bands at 67 k-points) on 16 vCPUs (AMD EPYC).", "PBEsol+U DFPT permittivity and Born charges with their ground state (36 atoms, 54 k-points, further k-points of its own for the field's response, spin-polarised): 2.2 min on 16 vCPUs (AMD EPYC).", "phono3py and FourPhonon, phonon Boltzmann transport with three-phonon scattering and randomly sampled four-phonon processes, after a fit of force constants to given forces (18 atoms, 405 three-phonon q-points): 3.0 min on 16 vCPUs (AMD EPYC).", "Together these used 12 vCPU-hours."]}}